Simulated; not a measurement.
{"formula": "K2Cd2Ge2O7", "space_group": "P-31m", "property": "effective masses", "method": {"name": "r²SCAN without spin–orbit coupling or phonons, as the bare bands' conductivity masses, averaged over each edge's carriers at 300 K", "program": "The DFT code and BoltzTraP2 26.3.1", "known_error": "In our tests against HSE06 with spin–orbit coupling, r²SCAN's mean masses were 8% off for the electrons of 12 semiconductors and 13% off for the holes of nine, which were mostly too light."}, "notes": ["A carrier's mass is the harmonic mean over directions.", "The distance to the next band is the least at one k-point, among the states within 0.1 eV of the edge.", "The remaining notes are on the crystal's structure and ground state.", "The gap in r²SCAN is typically 20 to 30% too narrow, by our tests."], "structure": {"cell": {"a": 5.472, "c": 7.031}, "sites": [["K", "2c", "1/3", "2/3", 0], ["Cd", "2d", "1/3", "2/3", 0.5], ["Ge", "2e", 0, 0, 0.2546], ["O", "1a", 0, 0, 0], ["O", "6k", 0.3133, 0, 0.3066]], "relaxed_in": "r²SCAN", "starting_structure": "a calculated one, made by putting other elements into a structure from the Materials Project or the Crystallography Open Database and relaxing it with the learned potential PET-OMat"}, "values": {"electron_mass_mₑ": 0.32, "electron_masses_by_direction_mₑ": {"in the ab plane": 0.32, "along c": 0.34}, "electron_density_of_states_mass_mₑ": 0.32, "effective_density_of_conduction_states_at_300_K_per_cm3": 4.5e+18, "conduction_bottom_at": "Γ", "distance_to_the_next_conduction_band_eV": 3.32, "hole_mass_mₑ": 2.5, "hole_masses_by_direction_mₑ": {"in the ab plane": 1.7, "along c": 23}, "hole_density_of_states_mass_mₑ": 4.7, "effective_density_of_valence_states_at_300_K_per_cm3": 2.5e+20, "valence_top_at": "H", "distance_to_the_next_valence_band_eV": 0.12}, "ground_state": {"method": "r²SCAN", "program": "dft", "energy_above_hull_meV_per_atom": 0, "magnetic_order": "none"}, "run_times": {"this_property": ["r²SCAN single point with band energies, 3 runs (13 atoms, 81 k-points): from 11 s (bands at 48 k-points) to 16 s (bands at 40 k-points) on 4 vCPUs (Intel Xeon), summing to 38 s.", "r²SCAN single point with band energies, 4 runs (13 atoms, 81 k-points): from 11 s (bands at 320 k-points) to 19 s (bands at 245 k-points) on 16 vCPUs (Intel Xeon), summing to 59 s.", "BoltzTraP2, band interpolation and Boltzmann transport (13 atoms, 5 bands, 521 irreducible k-points): 15 s on 4 vCPUs (AMD EPYC).", "Together these used 19 vCPU-minutes."]}}